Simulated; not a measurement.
{"formula": "Co10AlB3", "space_group": "Fm-3m", "property": "magnetic moments under pressure", "method": {"name": "r²SCAN, from cells of slightly less and more volume with the shape and atoms relaxed, at 0 K", "program": "dft", "known_error": "In our tests of r²SCAN on three strongly magnetic metals, the net moment's fall with pressure was within 12% of the measured one in two of them, but three times too small in YFe₂, and in 29 crystals whose d ln m/d ln V was 1 or more, another meta-GGA found no magnetic order in half, and typically differed by a factor of two in the rest."}, "notes": ["The remaining notes are on the crystal's structure and ground state.", "r²SCAN puts the magnetic metals Cr, Fe and Co too low in energy beside many of their compounds, so one that has been made can seem unstable, most of all where that element is among its competing phases.", "r²SCAN can give a metal moments that are too large, or that the real one lacks, and can choose the wrong order."], "values": {"log_moment_slope_with_log_volume": 1.09, "hydrostatic_bulk_modulus_GPa": 226}, "structure": {"cell": {"a": 10.345}, "sites": [["Co", "32f", 0.3818, 0.3818, 0.3818], ["Co", "48h", 0, 0.1681, 0.1681], ["Al", "8c", 0.25, 0.25, 0.25], ["B", "24e", 0.2803, 0, 0]], "relaxed_in": "r²SCAN", "starting_structure": "a calculated one from the Alexandria database"}, "ground_state": {"method": "r²SCAN", "program": "dft", "energy_above_hull_meV_per_atom": 65, "magnetic_order": "ferromagnetic"}, "notes_on_the_results": {"notes": ["With 2% less and more volume (steps of 0.02 in ln V), and the shape and atoms relaxed, in the same magnetic order, the pressure changes by +4.69 and −4.34 GPa, which is a bulk modulus of 226 GPa.", "The integral of the spin density's size, which is 1.09 μB per atom, changes by −2.38% when squeezed and by +1.96% when stretched, so d ln m/d ln V is 1.09. The net moment changes by −0.296 and +0.234 μB per formula unit."]}, "run_times": {"this_property": ["r²SCAN relaxation in a fixed cell, 3 runs (28 atoms, 7×7×7 k-mesh, spin-polarised): from 36 s (3 steps) to 52 s (4 steps) on 16 vCPUs (AMD EPYC), summing to 2.2 min."]}}